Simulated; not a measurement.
{"formula": "Ca2Ir3PdGa4", "space_group": "P-4m2", "property": "optical response and colour of a metal", "method": {"name": "r²SCAN", "program": "dft", "known_error": "In our tests on 21 metals, its reflectance near 633 nm missed the measured one by 4 percentage points in the median, but by 19 to 28 in copper, TiN and AuAl₂, and in an earlier test by 38 in VN."}, "notes": ["The spectrum is that of independent particles, without local fields or spin–orbit coupling. The free electrons' damping isn't calculated, but taken as 0.1 eV. The transitions between bands are smeared by 0.1 eV, and their lifetimes, which would smooth peaks and dips, are left out.", "A reflectance is a flat surface's at normal incidence, and the colour is that of its mirror reflection in daylight. They and ε are means over polarisations. The film is free-standing and has that mean ε, and the sunlight is AM1.5G. The sphere is far smaller than the wavelength, and a value for a range is a mean over photon energy.", "The lowest plasmon is taken as the first energy at which ε₁ rises through zero with an ε₂ under 2, or under 5 if that zero is sharp. The strongest peak of energy loss can lie far higher. Over 8 eV ε₁ often grazes zero, so the plasmon can be many eV wide, and another zero could have counted. Its energy hasn't been tested against measurement."], "values": {"unscreened_plasma_energy_of_free_electrons_eV": 4.05, "least_unscreened_plasma_energy_over_polarisations_eV": 3.43, "polarisation_of_plasmon_and_onset": "across c", "lowest_plasmon_eV": 13.74, "interband_onset_eV": null, "reflectance_percent": {"450 nm": 56, "550 nm": 62, "633 nm": 62, "650 nm": 62}, "permittivity_at_633_nm": {"ε1": -6.6, "ε2": 23}, "interband_ε2": {"0.5 eV": 59, "0.75 eV": 60, "1 eV": 39, "1.25 eV": 30, "1.5 eV": 27, "2 eV": 22, "3 eV": 10, "5 eV": 5.2}, "plasmonic_quality_−ε1/ε2_at_633_nm": 0.29, "colour_CIELAB": {"L*": 83, "a*": 0, "b*": 4, "C*": 4}, "sunlight_absorbed_by_an_opaque_piece_percent": 37, "daylight_through_a_10_nm_film_percent": 23, "width_of_hyperbolic_range_eV": 0.0, "absorption_of_a_small_sphere_in_water_um2_per_um3": {"400 to 700 nm": 18, "700 to 1350 nm": 4.9}, "mean_interband_ε2_from_800_to_2500_nm": 43}, "structure": {"cell": {"a": 4.209, "c": 10.284}, "sites": [["Ca", "2g", 0, 0.5, 0.2488], ["Ir", "1a", 0, 0, 0], ["Ir", "2g", 0, 0.5, 0.6318], ["Pd", "1b", 0.5, 0.5, 0], ["Ga", "1c", 0.5, 0.5, 0.5], ["Ga", "1d", 0, 0, 0.5], ["Ga", "2g", 0, 0.5, 0.8704]], "relaxed_in": "r²SCAN", "starting_structure": "a calculated one from the Alexandria database"}, "ground_state": {"method": "r²SCAN", "program": "dft", "energy_above_hull_meV_per_atom": 0, "magnetic_order": "none"}, "notes_on_the_results": {"notes": ["The free electrons' plasma energy is 4.05 eV (4.3 across c and 3.4 along c). The plasmon is given for light polarised across c, where the crystal conducts best. That polarisation's ε₁ first rises through zero at 5.17 eV, but with an ε₂ of 4.0 that is too damped to count as a plasmon. With such a loss a zero counts only if its width is under a fifth of its energy, and this one's width is 4.85 eV. The lowest zero that is sharp, or has little loss, is the plasmon at 13.74 eV.", "For light polarised across c, the ε₂ of the transitions between bands is already over 1 at 0.3 eV, the lowest energy that is looked at, so no onset is given. A clear window, in which it stays under 1 just above the plasmon, is looked for only where the plasmon lies under 5 eV.", "The absorption of a small sphere of it in water has no strong, clear peak between 0.5 and 5 eV, but rises to 74 μm² per μm³ by 5 eV. The sphere's plasmon needs ε₁ near −3.5 and a small ε₂.", "From 5.18 eV to 6.29 eV, ε₁ is negative for one polarisation and positive for another, and that is the widest of several such stretches. But to count as hyperbolic it has to be larger in size than ε₂ in both, and no such range is 0.05 eV wide. Within that stretch it comes nearest at 5.52 eV, where ε is 0.74 + 4.0i across c and −0.83 + 4.4i along c."]}, "run_times": {"this_property": ["r²SCAN single point with independent-particle optics (10 atoms, 300 k-points, 75-point k-mesh for the optics, 158 bands, k·p interpolation between the k-points): 87 s on 4 vCPUs (AMD EPYC)."]}}